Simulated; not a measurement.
{"formula": "Sr5Bi2O2", "space_group": "P4/mmm", "property": "quasiparticle band gap", "method": {"name": "G₀W₀ from r²SCAN, without phonons or spin–orbit coupling, but for the values that name the coupling", "program": "dft", "known_error": "In our tests on nine simple compounds of Tl, Pb or Bi, G₀W₀ from r²SCAN was 0.3 eV too wide on average with spin–orbit coupling."}, "notes": ["For the gap with spin–orbit coupling, each band edge is moved as the coupling moves it in r²SCAN.", "The DFT code gives the quasiparticle levels, and our own scripts extrapolate them in plane waves and k-points and interpolate them onto a denser mesh of k-points.", "The remaining notes are on the crystal's structure and ground state.", "The ground state's two gaps alone don't show whether spin–orbit coupling has inverted the bands."], "values": {"band_gap_eV": 1.71, "gap_type": "direct", "valence_top_at": "Γ", "conduction_bottom_at": "Γ", "least_direct_gap_eV": 1.71, "numerical_error_eV": 0.06, "quasiparticle_weight_at_valence_top": 0.78, "quasiparticle_weight_at_conduction_bottom": 0.78, "gap_between_the_same_states_in_r²SCAN_eV": 0.98, "gap_between_the_same_states_with_bare_exchange_eV": 5.8, "band_gap_with_spin_orbit_eV": 1.2, "least_direct_gap_with_spin_orbit_eV": 1.2}, "structure": {"cell": {"a": 5.063, "c": 10.015}, "sites": [["Sr", "1a", 0, 0, 0], ["Sr", "4i", 0, 0.5, 0.2794], ["Bi", "1c", 0.5, 0.5, 0], ["Bi", "1d", 0.5, 0.5, 0.5], ["O", "2g", 0, 0, 0.2404]], "relaxed_in": "r²SCAN+rVV10", "starting_structure": "a calculated one from the Alexandria database"}, "ground_state": {"method": "r²SCAN+rVV10", "program": "dft", "energy_above_hull_meV_per_atom": 61, "band_gap_eV": 0.96, "band_gap_with_spin_orbit_eV": 0.45, "magnetic_order": "none"}, "notes_on_the_results": {"notes": ["G₀W₀ starts from r²SCAN without rVV10, whose gap on this structure is 0.98 eV.", "On 64 k-points, with the screening and the empty bands cut off at 100 eV, G₀W₀'s gap is an unconverged 1.57 eV. Extrapolating the mesh, from 32 and 64 points, changes that by +0.02 eV. Extrapolating the basis, by runs with harder PAW files and cutoffs of up to 260 eV on a coarser mesh, and by a remainder that is fitted to higher cutoffs in small cells, changes it by +0.12 eV. The numerical error is about ±0.06 eV, mostly from the basis.", "With the coupling, r²SCAN's least direct gap is 0.47 eV. Its bands are taken not to be inverted, since the states on the gap's two sides don't exchange their weights on the elements."]}, "run_times": {"this_property": ["G₀W₀@r²SCAN quasiparticle energies with their ground state, 4 runs (9 atoms): from 16 s (4 k-points, 629 bands, 100 eV screening cutoff) to 40 s (4 k-points, 1,289 bands, 165 eV screening cutoff) on 4 vCPUs, summing to 1.9 min.", "G₀W₀@r²SCAN quasiparticle energies with their ground state, 2 runs (9 atoms): 23 s (64 k-points, 629 bands, 100 eV screening cutoff) and 48 s (4 k-points, 2,498 bands, 260 eV screening cutoff) on 16 vCPUs (AMD EPYC).", "r²SCAN+rVV10 single point with band energies (9 atoms, 100 k-points, bands at 8 k-points): 10 s on 4 vCPUs (Intel Xeon).", "r²SCAN single point, 2 runs (9 atoms): 6 s (75 k-points) and 7 s (144 k-points) on 4 vCPUs (AMD EPYC).", "r²SCAN single point with band energies, 2 runs (9 atoms, 100 k-points): 7 s (bands at 3 k-points) and 15 s (bands at 70 k-points) on 4 vCPUs (AMD EPYC).", "r²SCAN+SOC single point with band energies, 2 runs (9 atoms, 64 k-points): 10 s (bands at 9 k-points) and 13 s (with a search for the band edges over many further k-points) on 16 vCPUs (AMD EPYC).", "r²SCAN single point with band energies (9 atoms, 64 k-points, bands at 9 k-points): 11 s on 4 vCPUs (AMD EPYC).", "Together these used 37 vCPU-minutes."]}}